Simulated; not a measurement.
{"formula": "Ca2NiAs2", "space_group": "C2/m", "property": "optical response and colour of a metal", "method": {"name": "r²SCAN", "program": "dft", "known_error": "In our tests on 21 metals, its reflectance near 633 nm missed the measured one by 4 percentage points in the median, but by 19 to 28 in copper, TiN and AuAl₂, and in an earlier test by 38 in VN."}, "notes": ["The spectrum is that of independent particles, without local fields or spin–orbit coupling. The free electrons' damping isn't calculated, but taken as 0.1 eV. The transitions between bands are smeared by 0.1 eV, and their lifetimes, which would smooth peaks and dips, are left out.", "A reflectance is a flat surface's at normal incidence, and the colour is that of its mirror reflection in daylight. They and ε are means over polarisations. The film is free-standing and has that mean ε, and the sunlight is AM1.5G. The sphere is far smaller than the wavelength, and a value for a range is a mean over photon energy.", "The lowest plasmon is taken as the first energy at which ε₁ rises through zero with an ε₂ under 2, or under 5 if that zero is sharp. The strongest peak of energy loss can lie far higher. Over 8 eV ε₁ often grazes zero, so the plasmon can be many eV wide, and another zero could have counted. Its energy hasn't been tested against measurement."], "values": {"unscreened_plasma_energy_of_free_electrons_eV": 2.63, "least_unscreened_plasma_energy_over_polarisations_eV": 1.08, "polarisation_of_plasmon_and_onset": "in the direction in which the crystal conducts best", "lowest_plasmon_eV": 14.61, "interband_onset_eV": null, "reflectance_percent": {"450 nm": 40, "550 nm": 39, "633 nm": 39, "650 nm": 39}, "permittivity_at_633_nm": {"ε1": 5.4, "ε2": 13}, "interband_ε2": {"0.5 eV": 13, "0.75 eV": 9.5, "1 eV": 5.9, "1.25 eV": 6.6, "1.5 eV": 11, "2 eV": 12, "3 eV": 7.0, "5 eV": 7.0}, "colour_CIELAB": {"L*": 69, "a*": -2, "b*": 0, "C*": 2}, "sunlight_absorbed_by_an_opaque_piece_percent": 59, "daylight_through_a_10_nm_film_percent": 37, "width_of_hyperbolic_range_eV": 0.41, "absorption_of_a_small_sphere_in_water_um2_per_um3": {"400 to 700 nm": 18, "700 to 1350 nm": 7.1}, "mean_interband_ε2_from_800_to_2500_nm": 8.9}, "structure": {"cell": {"a": 10.926, "b": 3.968, "c": 10.607, "beta": 110.46}, "sites": [["Ca", "4i", 0.0857, 0, 0.4], ["Ca", "4i", 0.308, 0, 0.8599], ["Ni", "4i", 0.4241, 0, 0.183], ["As", "4i", 0.046, 0, 0.9058], ["As", "4i", 0.3433, 0, 0.355]], "relaxed_in": "r²SCAN", "starting_structure": "a calculated one from the Alexandria database"}, "ground_state": {"method": "r²SCAN", "program": "dft", "energy_above_hull_meV_per_atom": 50, "magnetic_order": "none"}, "notes_on_the_results": {"notes": ["The free electrons' plasma energy is 2.63 eV (3.9 along b, 2.0 at 7° from a and 1.1 nearly perpendicular to the ab plane). The plasmon is given for light polarised in the direction in which the crystal conducts best. That polarisation's ε₁ first rises through zero at 1.56 eV, but with an ε₂ of 6.0 that is too damped to count as a plasmon. The lowest zero that is sharp, or has little loss, is the plasmon at 14.61 eV.", "Up to 8 eV, the mean ε₂ of the transitions between bands has a local peak of 13 at 1.9 eV. For light polarised in the direction in which the crystal conducts best, the ε₂ of the transitions between bands is already over 1 at 0.3 eV, the lowest energy that is looked at, so no onset is given. A clear window, in which it stays under 1 just above the plasmon, is looked for only where the plasmon lies under 5 eV.", "At 633 nm, by axis, ε is 1.8 + 8.1i along b, 5.5 + 19i nearly perpendicular to the ab plane and 8.8 + 10i at 7° from a. Depending on the polarisation, the reflectance runs from 27 to 54%, a contrast of 27 points.", "Between 0.5 and 5 eV, a small sphere of it in water absorbs with its most prominent peak at 1.53 eV, where its cross-section for each volume is 10 μm² per μm³ and ε is −0.81 + 6.4i for the polarisation that absorbs most. By 5 eV that cross-section has risen further, to 48. The sphere's plasmon needs ε₁ near −3.5 and a small ε₂.", "From 0.64 eV to 1.05 eV the crystal is hyperbolic: ε₁ is negative for one polarisation and positive for another, and in both larger in size than ε₂. The loss matters least at 0.68 eV, where ε is −27 + 21i along b and 5.6 + 4.3i at 34° from a. Its lower end is set by the positive ε₁, and just beyond it ε is 4.3 + 4.5i nearly perpendicular to the bc plane. Its upper end is set by the negative ε₁, and just beyond it ε is −9.6 + 9.7i along b."]}, "run_times": {"this_property": ["r²SCAN single point with independent-particle optics (10 atoms, 288 k-points, 144-point k-mesh for the optics, 161 bands, k·p interpolation between the k-points): 45 s on 16 vCPUs (AMD EPYC)."]}}